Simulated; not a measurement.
{"formula": "TiN", "space_group": "Fm-3m", "property": "the elastic constants, and the bulk, shear and Young's moduli", "method": {"name": "small strains, starting from the crystal as relaxed in vdW-DF3-opt2", "program": "VASP 6.6.1", "run_in": "vdW-DF3-opt2", "as_run": ["VASP strained the relaxed crystal, in vdW-DF3-opt2."], "in_general": "The cell is strained slightly along each independent direction, its atoms are relaxed, and the elastic constants are read from the stresses, in the ground state's own method and magnetic order. The moduli are Hill's means for a dense polycrystal at 0 K. They say how a perfect crystal gives at first, and nothing of when it yields or breaks. Our DFT code, VASP or ABINIT gives the forces and stresses, and our own scripts fit the constants to them. Outside our DFT code they also relax the atoms, and they correct VASP's stress for its cutoff."}, "notes": ["VASP strained the relaxed crystal, in vdW-DF3-opt2."], "values": {"bulk_modulus_in_GPa": 293, "shear_modulus_in_GPa": 198, "Young's_modulus_in_GPa": 484}, "structure": {"cell": {"a": 4.222}, "sites": [["Ti", "4a", 0, 0, 0], ["N", "4b", 0.5, 0.5, 0.5]], "relaxed_in": "vdW-DF3-opt2", "starting_structure": "a measured one from the Crystallography Open Database"}, "notes_on_the_results": {"notes": ["Elastic constants in GPa (atoms relaxed under strains of about 2%): C₁₁ = 630, C₁₂ = 125, C₄₄ = 168.", "A polycrystal, by Hill's mean: bulk modulus 293 GPa, shear modulus 198 GPa, Young's modulus 484 GPa, Poisson's ratio 0.22."]}, "run_times": {"this_calculation": ["The learned potential PET-OMat, finite-difference Hessian to precondition DFT's relaxation, 2 runs (2 atoms): 1 s each on 4 vCPUs (AMD EPYC).", "VASP, vdW-DF3-opt2 relaxation in a fixed cell for the elastic constants, 2 runs (2 atoms, 27×27×27 k-mesh, 1 step): 99 s to 1.9 min each on 16 vCPUs.", "Together these used 57 vCPU-minutes."]}}